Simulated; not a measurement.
{"formula": "TlUSe3", "space_group": "C2/m", "property": "Bader charges", "method": {"name": "r²SCAN+rVV10, with Bader's analysis of the density", "program": "our DFT code", "known_error": "In our tests on over 100 crystals, our DFT code's and VASP's mean charges of an element differed by 0.01 e in the median, and by about 0.3 e at most, in perchlorates, where our DFT code's match a calculation with all the electrons."}, "notes": ["Sites are numbered by element in the order of the structure's list, and are given only where an element's atoms differ by 0.05 e or more.", "A Bader charge is not an oxidation state: in a salt it's usually smaller, and in an alloy it also counts how the atoms share the space.", "Our own script averages the atoms' charges, and gives any maximum of the density on a bond between two like atoms of a non-metal or metalloid to those atoms.", "The values leave out spin–orbit coupling.", "The remaining notes are on the crystal's structure and ground state.", "A partly filled 5f shell has several states in r²SCAN, and a calculation can end in one that is up to 0.1 eV per atom above the lowest, with another gap and another ranking of the magnetic orders.", "The ground state's moments on uranium are the spins alone, without the orbital moments that spin–orbit coupling brings. The real moments on uranium, and their order, may be quite different, or they may vanish.", "r²SCAN puts the filled 5f levels of uranium too high and the empty ones too low, so the real gap may be much wider than r²SCAN's.", "The ground state's band edges weren't searched for again with spin–orbit coupling, so its gap with that may be too wide. The ground state's two gaps alone don't show whether spin–orbit coupling has inverted the bands.", "With spin–orbit coupling a gap in r²SCAN+rVV10 is usually too narrow, unless the bands are inverted, so it needn't be nearer the real one than the gap without.", "r²SCAN+rVV10 can choose the wrong magnetic order, or give one to a crystal that really has none."], "values": {"mean_charges_e": {"Tl": 0.6, "U": 1.98, "Se": -0.86}, "charges_of_unlike_sites_e": {"Se1": -0.95, "Se2": -0.81, "Se3": -0.83}, "mean_basin_volumes_Å3": {"Tl": 32.2, "U": 19.9, "Se": 34.4}}, "structure": {"cell": {"a": 13.067, "b": 5.562, "c": 8.733, "beta": 102.12}, "sites": [["Tl", "4i", 0.1117, 0, 0.4134], ["U", "4i", 0.3684, 0, 0.0935], ["Se", "4i", 0.1553, 0, 0.9379], ["Se", "4i", 0.3385, 0, 0.3796], ["Se", "4i", 0.4205, 0, 0.8049]], "relaxed_in": "r²SCAN+rVV10", "starting_structure": "a calculated one from the Alexandria database"}, "ground_state": {"method": "r²SCAN+rVV10", "program": "our DFT code", "energy_above_hull_meV_per_atom": 121, "magnetic_order": "antiferromagnetic"}, "run_times": {"this_property": ["Our DFT code, r²SCAN+rVV10 single point with Bader charges (20 atoms, 180 k-points, spin-polarised): 2.9 min on 16 vCPUs (Intel Xeon)."]}}